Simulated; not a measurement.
{"formula": "SrIn4Sn", "space_group": "P6/mmm", "property": "plasma frequency and Fermi velocity", "method": {"name": "r²SCAN", "program": "The DFT code and BoltzTraP2 26.3.1", "known_error": "In our tests on 28 metals, its plasma frequencies missed the measured ones by 13% in the median and were mostly too high, most of all in the magnets Fe and FeSn, at 1.7 and 2.6 times the measured."}, "notes": ["BoltzTraP2 interpolated the bands from 4446 irreducible k-points. The sums over the Fermi surface are at 300 K, without spin–orbit coupling. The plasma frequency is Drude's, unscreened. All electrons are taken to have one mean free path λ, which isn't calculated. Correlations that make electrons heavier are left out.", "The remaining notes are on the crystal's structure and ground state.", "r²SCAN puts grey tin, the reference for Sn, about 0.1 eV per atom too far below white tin, the metal (against the real difference in Mehl et al., arXiv:2010.07168). So a metal's formation energy can be about 0.1 eV too high for each Sn atom, as our fit to measured intermetallics also finds, with a wide scatter. That changes its energy above the hull only where elemental Sn is a competing phase."], "values": {"plasma_frequency_eV": 5.67, "rms_fermi_velocity_1e5_m_per_s": 9.45, "resistivity_times_mean_free_path_1e-16_ohm_m2": 15.2, "lowest_plasma_frequency_eV": 3.91, "highest_plasma_frequency_eV": 6.37, "resistivity_times_mean_free_path_along_best_axis_1e-16_ohm_m2": 12.7, "resistivity_times_mean_free_path_along_worst_axis_1e-16_ohm_m2": 25.3}, "structure": {"cell": {"a": 5.211, "c": 7.099}, "sites": [["Sr", "1a", 0, 0, 0], ["In", "4h", "1/3", "2/3", 0.2741], ["Sn", "1b", 0, 0, 0.5]], "relaxed_in": "r²SCAN", "starting_structure": "a calculated one from the Alexandria database"}, "ground_state": {"method": "r²SCAN", "program": "dft", "energy_above_hull_meV_per_atom": 63, "magnetic_order": "none"}, "notes_on_the_results": {"notes": ["The plasma frequency is 6.37 eV in the ab plane and 3.91 along c, with a root mean square of 5.67. On their own k-mesh, these sums have 0.38 states per eV and atom at the Fermi level.", "The resistivity times λ is 12.7 × 10⁻¹⁶ Ω m² in the ab plane and 25.3 along c, with a harmonic mean of 15.2."]}, "run_times": {"this_property": ["r²SCAN single point with band energies, 2 runs (6 atoms, 384 k-points): 13 s (bands at 48 k-points) and 16 s (bands at 126 k-points) on 4 vCPUs (AMD EPYC).", "r²SCAN single point with band energies, 10 runs (6 atoms, 384 k-points): from 7 s (bands at 252 k-points) to 29 s (bands at 2,223 k-points) on 16 vCPUs (AMD EPYC), summing to 2.3 min.", "BoltzTraP2, band interpolation and Boltzmann transport, 5 runs (6 atoms, 7 bands): from 14 s (48 irreducible k-points) to 31 s (1,680 irreducible k-points) on 4 vCPUs (Intel Xeon), summing to 1.9 min.", "BoltzTraP2, band interpolation and Boltzmann transport (6 atoms, 7 bands, 4,446 irreducible k-points): 1.9 min on 32 vCPUs (AMD EPYC).", "Together these used 1.8 vCPU-hours."]}}